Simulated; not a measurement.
{"formula": "Ti3SnO8", "space_group": "Immm", "property": "Seebeck coefficient against doping and temperature", "of": {"carriers": "electrons"}, "method": {"name": "Boltzmann equation at a constant relaxation time, on HSE06's bands with spin–orbit coupling, as our own script fitted them to its levels and r²SCAN's", "program": "The DFT code and BoltzTraP2 26.3.1"}, "notes": ["BoltzTraP2 interpolated the bands from 188 k-points that symmetry leaves distinct, and misses further points near the edges by about 1 meV.", "Each mass is that of one parabolic band with as many electrons and the same conductivity or Seebeck coefficient.", "The values without an axis are for grains of all orientations side by side.", "While one sign of carrier conducts, the coefficient depends on how the relaxation time changes with energy, and not on its length. The second set of values has scattering in proportion to the density of states, which in doped crystals missed measurements by more, nearly always falling short, and sometimes had the wrong sign.", "Doping only moves the Fermi level in the static crystal's bands, which is crude at 10²¹ per cm³. Phonon drag and polarons are left out, and whether the crystal can be so doped or so heated isn't calculated.", "The remaining notes are on the crystal's structure and ground state.", "Another structure of this formula, one from Alexandria in space group P2, lies 14 meV per atom below the crystal.", "The gap in r²SCAN is typically 20 to 30% too narrow, by our tests."], "caution": "Some of these results are doubtful; see the notes after them.", "structure": {"cell": {"a": 6.032, "b": 6.565, "c": 6.568}, "sites": [["Ti", "2a", 0, 0, 0], ["Ti", "4f", 0.2513, 0.5, 0], ["Sn", "2b", 0, 0.5, 0.5], ["O", "4i", 0, 0, 0.3072], ["O", "4j", 0.5, 0, 0.3105], ["O", "8n", 0.2384, 0.1997, 0]], "relaxed_in": "r²SCAN", "starting_structure": "an ordered model of a disordered alloy, made by putting other elements into a structure from the Materials Project or the Crystallography Open Database and relaxing it with the learned potential PET-OMat"}, "values": {"net_doping_per_cm3": [1e+18, 1e+19, 1e+20, 1e+21], "seebeck_coefficient_microvolt_per_K": {"300 K": [-536, -340, -166, -63], "600 K": [-660, -463, -274, -127], "900 K": [-737, -539, -345, -174]}, "seebeck_coefficient_with_scattering_by_density_of_states_microvolt_per_K": {"300 K": [-465, -270, -97, -21], "600 K": [-566, -369, -180, -43], "900 K": [-634, -436, -243, -78]}, "seebeck_coefficient_by_axis_microvolt_per_K": {"a": {"300 K": [-537, -342, -169, -65], "600 K": [-662, -465, -275, -122], "900 K": [-733, -535, -340, -165]}, "b": {"300 K": [-516, -321, -147, -137], "600 K": [-722, -526, -349, -256], "900 K": [-852, -654, -461, -280]}, "c": {"300 K": [-536, -340, -166, -56], "600 K": [-651, -454, -263, -107], "900 K": [-718, -520, -325, -150]}}, "conductivity_over_relaxation_time_1e18_per_ohm_m_s": {"300 K": [0.03, 0.3, 2.9, 24], "600 K": [0.026, 0.26, 2.5, 21], "900 K": [0.022, 0.22, 2.1, 18]}, "conductivity_over_relaxation_time_by_axis_1e18_per_ohm_m_s": {"a": {"300 K": [0.041, 0.41, 4.0, 35], "600 K": [0.037, 0.36, 3.6, 30], "900 K": [0.03, 0.3, 3.0, 26]}, "b": {"300 K": [0.0049, 0.048, 0.43, 2.7], "600 K": [0.0044, 0.044, 0.43, 5.3], "900 K": [0.0058, 0.058, 0.59, 7.0]}, "c": {"300 K": [0.043, 0.43, 4.2, 33], "600 K": [0.037, 0.37, 3.6, 28], "900 K": [0.029, 0.29, 2.8, 23]}}, "fermi_level_above_the_conduction_band_bottom_eV": {"300 K": [-0.09, -0.03, 0.05, 0.19], "600 K": [-0.25, -0.13, -0.01, 0.17], "900 K": [-0.45, -0.27, -0.09, 0.12]}, "conductivity_mass_in_electron_masses": {"300 K": [0.95, 0.95, 0.98, 1.2], "600 K": [1.1, 1.1, 1.1, 1.3], "900 K": [1.3, 1.3, 1.3, 1.5]}, "seebeck_mass_in_electron_masses": {"300 K": [1.4, 1.4, 1.5, 2.2], "600 K": [1.8, 1.8, 1.9, 2.4], "900 K": [2.2, 2.2, 2.2, 2.5]}, "highest_power_factor_over_relaxation_time_1e10_W_per_m_K2_s": {"300 K": 11, "600 K": 34, "900 K": 55}, "doping_at_that_power_factor_per_cm3": {"300 K": 5e+20, "600 K": 1e+21, "900 K": 1e+21}, "seebeck_coefficient_at_that_power_factor_microvolt_per_K": {"300 K": -89, "600 K": -127, "900 K": -174}, "with_a_coefficient_of_at_least_100_microvolt_per_K": {"highest_power_factor_over_relaxation_time_1e10_W_per_m_K2_s": {"300 K": 10}, "doping_at_that_power_factor_per_cm3": {"300 K": 4e+20}, "seebeck_coefficient_at_that_power_factor_microvolt_per_K": {"300 K": -101}}, "gap_of_these_bands_eV": 3.38}, "ground_state": {"method": "r²SCAN", "program": "dft", "energy_above_hull_meV_per_atom": 37, "magnetic_order": "none"}, "notes_on_the_results": {"notes": ["The bands are r²SCAN's, corrected by a fit to HSE06's own levels at 51 k-points. Near the edges the fit misses a point that is left out of it by about 2 meV, on average.", "The bands have a gap of 3.38 eV, against a gap of 2.21 eV in r²SCAN with spin–orbit coupling.", "Within 0.3 eV of their bottom, the conduction bands have minima at Γ (one valley), at the zone-boundary point k = (0, 0, 1) (one valley, 0.10 eV higher) and at a point near k = (0.01, 0.43, 0.13) (2 valleys, 0.26 eV higher). Here k is in the reciprocal axes of the conventional cell. Valleys with a barrier of under 15 meV between them count as one.", "The highest power factor is sought among the dopings of 10¹⁷ to 10²¹ per cm³ that give the coefficient the carriers' own sign, and leave the Fermi level within 0.5 eV of the gap. At 600 and 900 K it is still rising at one of those limits. At 300 K its coefficient is under 100 μV/K in size, so the carriers' own conduction of heat would leave a poor thermoelectric."], "on_the_method": {"known_error": "In our only tests with gaps over 1 eV in r²SCAN, on three oxides and TiCoSb, whose gaps reach 2.2 eV, it fell short of all 14 measured coefficients, typically by a third."}}, "run_times": {"this_property": ["r²SCAN+SOC single point with band energies, 4 runs (12 atoms, 4×4×4 k-mesh): from 8 s (bands at 58 k-points) to 25 s (bands at 131 k-points) on 16 vCPUs (AMD EPYC), summing to 49 s.", "r²SCAN+SOC single point with band energies, 2 runs (12 atoms, 4×4×4 k-mesh): 14 s (bands at 8 k-points) and 17 s (bands at 7 k-points) on 4 vCPUs (AMD EPYC).", "Gaussian-process model of a hybrid's correction to the bands, 3 runs: 1 to 2 s each on 4 vCPUs, summing to 5 s.", "HSE06+SOC single point with band energies, 2 runs (12 atoms, 3×3×3 k-mesh, light settings): 70 s (bands at 19 k-points) and 82 s (bands at 24 k-points) on 16 vCPUs (AMD EPYC).", "BoltzTraP2, band interpolation and Boltzmann transport (12 atoms, 13 bands, 188 irreducible k-points): 9 s on 4 vCPUs (AMD EPYC).", "BoltzTraP2, band interpolation and search for valleys (12 atoms, 13 bands, 188 irreducible k-points): 3 s on 4 vCPUs (Intel Xeon).", "Together these used 57 vCPU-minutes."]}}